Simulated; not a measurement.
{"formula": "C11H11NO4", "space_group": "P2_1", "property": "spin–orbit splittings at the band edges", "method": {"name": "r²SCAN with spin–orbit coupling", "program": "dft", "known_error": "In our tests on 11 semiconductors with no atom heavier than tellurium, r²SCAN's split-off energies were typically 5% under the measured ones (in Carrier and Wei, arXiv:cond-mat/0403409), while its gaps are usually too narrow, and its spin splittings have had only one test against measurement (Sakano et al., arXiv:1205.3005)."}, "notes": ["The bands, and so the gap, were made self-consistent with spin–orbit coupling, with no atom moved.", "Coordinates of k are in the reciprocal axes of the conventional cell.", "The remaining notes are on the crystal's structure and ground state.", "In a crystal of molecules, the gap in r²SCAN+rVV10 was typically 35 to 45% narrower than by G₀W₀ in our tests."], "values": {"r²SCAN_gap_without_the_coupling_eV": 4.56, "r²SCAN_gap_with_the_coupling_eV": 4.56, "valence_top_at": "Γ", "conduction_bottom_at": "near k = (0.46, 0, 0.13)", "valence_spin_splitting_meV": 0, "valence_spin_splitting_coefficient_α_eV_Å": "under 0.05", "conduction_spin_splitting_meV": 0, "conduction_spin_splitting_coefficient_α_eV_Å": "under 0.05"}, "structure": {"cell": {"a": 8.059, "b": 5.922, "c": 10.663, "beta": 107.33}, "sites": [["C", "2a", 0.0227, 0, 0.3275], ["C", "2a", 0.0277, 0.2263, 0.159], ["C", "2a", 0.1124, 0.3584, 0.2872], ["C", "2a", 0.1603, 0.7954, 0.9058], ["C", "2a", 0.3059, 0.3915, 0.3132], ["C", "2a", 0.3417, 0.1009, -0.0011], ["C", "2a", 0.3633, 0.593, 0.2723], ["C", "2a", 0.3417, 0.9579, 0.657], ["C", "2a", 0.4264, 0.2239, 0.3701], ["C", "2a", 0.398, 0.7569, 0.6158], ["C", "2a", 0.461, 0.1267, 0.7122], ["H", "2a", 0.05, 0.5224, 0.2846], ["H", "2a", 0.0599, 0.2518, 0.4691], ["H", "2a", 0.1, 0.2402, 0.0881], ["H", "2a", 0.2051, 0.9851, 0.6452], ["H", "2a", 0.2694, 0.7237, 0.2286], ["H", "2a", 0.3282, 0.2835, -0.0069], ["H", "2a", 0.3049, 0.6258, 0.5716], ["H", "2a", 0.3845, 0.0681, 0.4049], ["H", "2a", 0.3886, 0.044, 0.1006], ["H", "2a", 0.4289, 0.0428, 0.9455], ["H", "2a", 0.4163, 0.2843, 0.7428], ["O", "2a", 0.0287, 0.9963, 0.2005], ["O", "2a", 0.0149, 0.3315, 0.621], ["O", "2a", 0.1685, 0.0126, 0.9379], ["O", "2a", 0.2828, 0.6693, 0.9244], ["N", "2a", 0.0649, 0.2068, 0.3779]], "relaxed_in": "r²SCAN+rVV10", "starting_structure": "a measured one from the Crystallography Open Database"}, "ground_state": {"method": "r²SCAN+rVV10", "program": "dft", "energy_above_hull_meV_per_atom": 205, "magnetic_order": "none"}, "notes_on_the_results": {"notes": ["Without the coupling, neither edge is a threefold level that lies clear of the other bands, so no split-off energy is given.", "Spins at the valence edge: the band's two branches lie within 1 meV of each other. Near Γ they have no splitting that is linear in k, or one with a coefficient under 0.05 eV Å.", "Spins at the conduction edge: the band's two branches lie within 1 meV of each other. Near the zone-boundary point k = (0.5, 0, 0) they have no splitting that is linear in k, or one with a coefficient under 0.05 eV Å.", "The remaining notes are on the crystal's structure and ground state.", "Its volume ends 5% smaller than in the measured structure from which it began. The calculation leaves out thermal and zero-point expansion."]}, "run_times": {"this_property": ["r²SCAN single point, 2 runs (54 atoms): 14 s (24 k-points) and 67 s (96 k-points) on 16 vCPUs (Intel Xeon).", "r²SCAN single point with band energies, 3 runs (54 atoms, 24 k-points): from 17 s (bands at 10 k-points) to 39 s (bands at 36 k-points) on 16 vCPUs (Intel Xeon), summing to 87 s.", "r²SCAN+SOC single point with band energies (54 atoms, 24 k-points, with a search for the band edges over many further k-points): 93 s on 16 vCPUs (Intel Xeon).", "Together these used 70 vCPU-minutes."]}}